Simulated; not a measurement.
{"formula": "MnAl2AsO8", "space_group": "Cmmm", "property": "lattice thermal conductivity", "of": {"temperature_K": 600}, "method": {"name": "the phonons' Boltzmann equation with three-phonon, four-phonon and isotope scattering but none by electrons or spins, and wave-like tunnelling between branches, on forces from r²SCAN+U", "program": "The DFT code, phono3py 4.13 and FourPhonon 1.3, with our own scripts for the force constants", "known_error": "In our test on six metals, against the lattice's part in published calculations that have the electrons' scattering, three came within 15% and three were about 2 to 4 times too high, and four carbides and nitrides that we checked for their high values were 4 to 9 times too high."}, "notes": ["The conductivity is a mean over directions, for the perfect lattice as it is at 0 K, whether or not that survives to this temperature.", "The force constants were fitted to the forces in 118 randomly displaced supercells, without the long-range forces of Born charges, which need a gap.", "The forces are those of the ferromagnetic state that was calculated, at 0 K. Heat that the spins carry is left out, and so is their scattering of phonons. That scattering would lower the lattice's part, above all where the spins are disordered.", "The strongest bonds set the cubic forces' share, which says little of a loosely held atom.", "The carriers' medians are weighted by the heat that each mode carries, and that of the free path needn't be the product of the other two. These medians follow whichever modes still carry the heat, so more scattering can raise them.", "Branches are counted from the lowest at each wavevector.", "The phonons' mesh has 686 wavevectors, and a listed mode's share of the heat is that of all its equivalent wavevectors together. The modes nearest Γ also stand for the longer waves that the mesh misses, so their shares, and those of the lowest frequencies, depend on the mesh.", "Tunnelling between branches is in the conductivity, and is left out of the shares of the heat and of the medians.", "The crystal is taken as perfectly ordered, and any mixing of its elements on one kind of site, as in a solid solution, would usually lower the conductivity, and greatly if their masses differ widely.", "An element's sites are numbered in the order in which the structure lists them.", "The heat capacity and the diffusivity too are the vibrations' alone.", "The supercells' electrons are smeared by 0.2 eV, which weakens any anomaly that comes from the Fermi surface.", "Wavevectors q are in the reciprocal axes of the conventional cell.", "The remaining notes are on the crystal's structure and ground state.", "r²SCAN+U can choose the wrong magnetic order, or give one to a crystal that really has none."], "caution": "Some of these results are doubtful; see the notes after them.", "values": {"conductivity_W_per_m_K": 14, "conductivity_by_axis_W_per_m_K": {"a": 12, "b": 10, "c": 18}, "isotopically_pure_conductivity_W_per_m_K": 14, "conductivity_in_100_nm_grains_W_per_m_K": 9.5, "conductivity_by_axis_within_one_100_nm_grain_W_per_m_K": {"a": 8.5, "b": 6.4, "c": 14}, "frequency_below_which_heat_is_carried_in_100_nm_grains_cm-1": {"50%": 162, "90%": 399}, "percent_of_heat_by_the_lowest_three_branches_in_100_nm_grains": 66, "lattice_thermal_diffusivity_mm2_per_s": 3.3, "isochoric_heat_capacity_MJ_per_m3_K": 4.1, "heat_carriers": {"median_free_path_nm": 23, "median_speed_km_per_s": 4.7, "median_lifetime_ps": 4.2, "percent_of_heat_capacity_that_carries_half_the_heat": 1.0}, "frequency_below_which_heat_is_carried_cm-1": {"50%": 124, "90%": 331}, "percent_of_heat_by_frequency_cm-1": {"0 to 50": 13, "50 to 100": 25, "100 to 150": 20, "150 to 200": 17, "200 to 250": 7, "250 to 300": 6, "300 to 350": 3, "350 to 400": 2, "400 to 450": 3, "over 450": 4}, "percent_of_heat_by_branch": {"1": 34, "2": 19, "3": 23, "4": 3, "5": 2, "6": 3, "7 to 36": 16}, "modes_that_carry_the_most_heat": [{"branch": 1, "at": "q = (0, 1/7, 0)", "equivalent_wavevectors": 2, "frequency_cm-1": 30, "speed_km_per_s": 3.9, "lifetime_ps": 200, "percent_of_heat": 4.4}, {"branch": 3, "at": "q = (0, 0, 1/7)", "equivalent_wavevectors": 2, "frequency_cm-1": 88, "speed_km_per_s": 10, "lifetime_ps": 22, "percent_of_heat": 4.0}, {"branch": 1, "at": "q = (1/7, 0, 0)", "equivalent_wavevectors": 2, "frequency_cm-1": 31, "speed_km_per_s": 3.9, "lifetime_ps": 140, "percent_of_heat": 3.2}, {"branch": 3, "at": "q = (1/7, 1/7, 1/7)", "equivalent_wavevectors": 8, "frequency_cm-1": 124, "speed_km_per_s": 8.8, "lifetime_ps": 6.0, "percent_of_heat": 2.2}, {"branch": 2, "at": "q = (0, 1/7, 0)", "equivalent_wavevectors": 2, "frequency_cm-1": 41, "speed_km_per_s": 5.2, "lifetime_ps": 54, "percent_of_heat": 2.2}, {"branch": 3, "at": "q = (0, 1/7, 1/7)", "equivalent_wavevectors": 4, "frequency_cm-1": 108, "speed_km_per_s": 9.4, "lifetime_ps": 9.0, "percent_of_heat": 2.1}, {"branch": 3, "at": "q = (1/7, 1/7, 0)", "equivalent_wavevectors": 4, "frequency_cm-1": 92, "speed_km_per_s": 9.0, "lifetime_ps": 10.0, "percent_of_heat": 2.1}, {"branch": 1, "at": "q = (1/7, 0, 1/7)", "equivalent_wavevectors": 4, "frequency_cm-1": 54, "speed_km_per_s": 4.9, "lifetime_ps": 27, "percent_of_heat": 1.8}], "heat_capacity_weighted_anharmonic_linewidth_percent_of_frequency": 2.0, "cubic_forces_at_classical_thermal_displacements_percent_of_harmonic": 19, "four_phonon_percent_of_heat_carrying_phonons_scattering": 6, "tunnelling_percent_of_conductivity": 5}, "structure": {"cell": {"a": 6.084, "b": 6.273, "c": 5.696}, "sites": [["Mn", "2a", 0, 0, 0], ["Al", "4l", 0, 0.5, 0.2516], ["As", "2d", 0, 0, 0.5], ["O", "4g", 0.3046, 0, 0], ["O", "4h", 0.2989, 0, 0.5], ["O", "8n", 0, 0.1927, 0.2572]], "relaxed_in": "r²SCAN+U (U = 1.7 eV on Mn)", "starting_structure": "a calculated one from the Alexandria database"}, "ground_state": {"method": "r²SCAN+U", "program": "dft", "energy_above_hull_meV_per_atom": 67, "magnetic_order": "ferromagnetic", "kind_of_order_is_decided_in_this_method": false}, "notes_on_the_results": {"notes": ["In r²SCAN+U the crystal has no gap, or one of under 0.1 eV. Heat that electrons carry, which is most of a good metal's, is left out, and so is their scattering of phonons. In our test, InAs, InSb and black phosphorus, whose calculated gaps are under 0.1 eV, came within 13% of their measured conductivities. Cu, TiC and θ-TaN came within 15% of the lattice's part in published calculations that have that scattering, but W was 4 times as high. Al was about 2 to 3.5 times as high as published even without it. TiN, HfN, TaC and NbC, which were checked for their high values, were 4 to 9 times as high as published lattice parts.", "The conductivity would be 6% higher without four-phonon scattering, and 1% higher in the relaxation-time approximation.", "Our own correction for the longest sound waves, which phono3py's mesh samples poorly, gives 13% of the conductivity.", "The grains' walls are taken to scatter every phonon. The conductivity in grains includes 0.62 W/(m K) of tunnelling, which was calculated again with the walls' scattering added to the modes' widths. The values by axis within one grain include tunnelling.", "Tunnelling isn't calculated again for the mean values without four-phonon scattering and with one isotope of each element, but is held at 0.61 W/(m K).", "By the fitted force constants, the lowest optical mode at Γ is 184 cm⁻¹, with 100% of its kinetic energy on O (48% on O3 and 26% on O1); and the lowest mode of the waves that double the cell, at the zone-boundary point q = (1, 0, 0), is 140 cm⁻¹, moving the atoms mostly along a, with 36% of its kinetic energy on As, 27% on O, 21% on Al and 16% on Mn. A mode can be low because its atoms are heavy, so these shares needn't show which atom is held most loosely.", "A separate calculation of its harmonic spectrum, by frozen waves, found no imaginary mode at its own wavevectors.", "The remaining notes are on the crystal's structure and ground state.", "The magnetic order is undecided, since the lowest states are too close to rank with confidence.", "The ground state's Fermi level lies about 0.7 eV below a gap of about 1.5 eV, with 1 hole between them for every 12 atoms.", "The crystal comes out as a metal with its U, which suits insulators: a U favours moments, and an order of charges or orbitals that would open a gap can be missed."]}, "run_times": {"this_property": ["Drawing of randomly displaced supercells: 2 s on 4 vCPUs (AMD EPYC).", "r²SCAN+U single point, 122 runs (spin-polarised): from 22 s (36 atoms, 48 k-points) to 2.2 min (60 atoms, 96 k-points) on 16 vCPUs (AMD EPYC), summing to 1.7 h.", "phono3py and FourPhonon, phonon Boltzmann transport with three-phonon scattering and randomly sampled four-phonon processes, after a fit of force constants to given forces (12 atoms, 686 three-phonon q-points): 3.2 min on 16 vCPUs (Intel Xeon).", "Together these used 28 vCPU-hours."]}}